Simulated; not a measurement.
{"formula": "Cs2LaLuS4", "space_group": "P-3m1", "property": "Bader charges", "method": {"name": "r²SCAN+rVV10, with Bader's analysis of the density", "program": "our DFT code", "known_error": "In our tests on over 100 crystals, our DFT code's and VASP's mean charges of an element differed by 0.01 e in the median, and by about 0.3 e at most, in perchlorates, where our DFT code's match a calculation with all the electrons."}, "notes": ["Sites are numbered by element in the order of the structure's list, and are given only where an element's atoms differ by 0.05 e or more.", "A Bader charge is not an oxidation state: in a salt it's usually smaller, and in an alloy it also counts how the atoms share the space.", "Our own script averages the atoms' charges, and gives any maximum of the density on a bond between two like atoms of a non-metal or metalloid to those atoms.", "The remaining notes are on the crystal's structure and ground state.", "The gap in r²SCAN+rVV10 is typically 20 to 30% too narrow, by our tests."], "structure": {"cell": {"a": 4.136, "c": 16.044}, "sites": [["Cs", "2d", "1/3", "2/3", 0.2569], ["La", "1a", 0, 0, 0], ["Lu", "1b", 0, 0, 0.5], ["S", "2d", "1/3", "2/3", 0.5858], ["S", "2d", "1/3", "2/3", 0.9]], "relaxed_in": "r²SCAN+rVV10", "starting_structure": "a calculated one from the Open Quantum Materials Database"}, "values": {"mean_charges_e": {"Cs": 0.78, "La": 1.9, "Lu": 2.02, "S": -1.37}, "charges_of_unlike_sites_e": {"S1": -1.4, "S2": -1.34}, "mean_basin_volumes_Å3": {"Cs": 35.7, "La": 20.8, "Lu": 14.7, "S": 32.7}}, "ground_state": {"method": "r²SCAN+rVV10", "program": "our DFT code", "energy_above_hull_meV_per_atom": 28, "magnetic_order": "none"}, "run_times": {"this_property": ["Our DFT code, r²SCAN+rVV10 single point with Bader charges (8 atoms, 225 k-points): 34 s on 4 vCPUs (Intel Xeon)."]}}